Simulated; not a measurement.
{"title": "Si₃H₈(g) → SiH(SiH₃)₂* + H*, at facing atoms of two dimer rows (bare Si and bare Si) on Si(001)-2×1", "sort": "dissociative adsorption", "process": "epitaxy on Si from the vapour, or its doping, pretreatment or contamination", "equation": "Si₃H₈(g) → SiH(SiH₃)₂* + H*", "surface": "Si(001)-2×1: rows of dimers, eight to a cell. It is clean. The site is facing atoms of two dimer rows (Si and Si), which are bare. In the equation, * marks a group on the surface.", "molecules": ["trisilane"], "series": [{"series": "dissociative adsorption, as the site changes (reaction: Si₃H₈(g) → SiH(SiH₃)₂* + H*; crystal: Si; face: (001)-2×1; cover of the other sites: none)", "what_changes": "the site", "here": "at facing atoms of two dimer rows (bare Si and bare Si)"}, {"series": "dissociative adsorption, as the reaction changes (crystal: Si; face: (001)-2×1; cover of the other sites: none; at facing atoms of two dimer rows (bare Si and bare Si))", "what_changes": "the reaction", "here": "Si₃H₈(g) → SiH(SiH₃)₂* + H*"}], "method": {"slab": "The slab has 7 atomic layers, and was built at the bulk's r²SCAN+rVV10 lattice constants. Its lowest two layers are held, as is the underside's ending of H. The top's reconstruction and cover were chosen, and weren't tested against others. For this record DFT relaxed all but the 64 held atoms of the slab's 144 (Si₁₁₂H₃₂), in a periodic cell of 15.37 by 15.37 Å at 90° (2.36 nm²) that is 27.5 Å high. Any DFT that went into making the slab beforehand, as for its lattice constants, was done in our DFT code, another plane-wave PAW code.", "dft": "Plane-wave PAW DFT in VASP 6.6.1, with a cutoff of 500 eV, the single k-point (0.25, 0.25), Gaussian smearing of 0.02 eV and a dipole correction. Each gas is one molecule in a box, at the same cutoff. The PAW datasets are VASP's H_GW and Si, whose projectors are applied in real space on slabs. Structures were converged on r²SCAN+rVV10's own forces, to 0.03 eV/Å unless a doubt says otherwise, by our optimiser, in which a learned potential only chooses the next point. Each energy is then a single point from a fresh start, with its total moment held at a whole number. Where a closed shell on a slab had orbitals that polarise easily, or a narrow gap, a start with opposed moments was tried too, and a triplet if that won, if the gap was narrow or, in r²SCAN+rVV10, if one atom had filled and empty levels close together. A molecule with a small gap was tried at other total moments. Other methods began from r²SCAN+rVV10's moments, and on a slab kept an open shell's total. The lowest state is given, and that search can miss a lower one. The values in HSE06-D3(BJ), rev-vdW-DF2 and RPBE are such single points on r²SCAN+rVV10's structures, and not those methods' own minima or saddles. RPBE has no dispersion term, so can put a state that dispersion binds, as it does a large adsorbed molecule, far too high. Short launches in RPBE start each run, seed its spins, and print the charges of r²SCAN+rVV10's orbitals, which they then hold still. Their energies and forces, of which VASP can warn, aren't used.", "search": "Paths were searched with the potential PET-MAD (PET-MAD-S 1.6, learned from r²SCAN without spin), with D3(BJ) added. From 2 choices of reacting atoms it relaxed 112 poses with the bonds half made, tried to climb from 18 of them to saddles, and drove the bonds from 10 other starts, and found 9 paths, repeats included. 3 of the lowest paths were then tried in DFT. The record gives one that runs downhill from the gas if there is one, and otherwise the lowest, preferring those without side reactions. A lower path, or another reaction altogether, may exist. Any barrier between the gas and the path's start wasn't searched for in DFT.", "zero_point_terms": "They are harmonic, from the vibrations of 19 atoms at and around the reacting bonds, with all the others held. Each is for r²SCAN+rVV10's own states, and needn't suit a method whose value is between others. DFT's are from central differences of 0.03 Å, which soften the turning of an X–H, so that a free H₂'s or HF's reads up to about 200i cm⁻¹. "}, "known_errors": ["This sort of step missed our check against measurements. Against 3 measured activation energies of hydrides' and HCl's sticking on Si(001) and Ge(001), with zero-point terms added and the lowest of our mechanisms for each, r²SCAN+rVV10 was off by 0.33 eV on average (98% of their mean size), and too low in each. On the same structures the error was 0.26 eV (77%) in HSE06-D3(BJ), 0.21 eV (62%) in rev-vdW-DF2, 0.19 eV (57%) in RPBE. An apparent activation energy of sticking is only a rough measure of the saddle's energy from the gas. These checks, and any counts of repeated searches, are from calculations in our DFT code, another code. On our DFT code's structures for 81 cases, VASP's barriers and energies differed from that code's by a mean 0.016 eV in r²SCAN+rVV10 (1.4% of their mean size), by 0.009 eV or less in HSE06-D3(BJ) and RPBE (under 1%), and by 0.031 eV in rev-vdW-DF2 (3%). In the 38 quickest of 64 cases that were repeated whole, r²SCAN+rVV10's values differed by a median 0.013 eV (1%). But three of those searches ended with another path or site, and had values up to fourfold, or 1.5 eV, apart.", "In 94 random steps of this kind, a second search with two to four times the tries found a path more than 0.1 eV lower, or one with no barrier, in 6, where barriers averaged 1.0 eV. Six slower ones hadn't ended, and neither search can find a mechanism that wasn't among its routes.", "In our DFT code, a finer k-mesh moved barriers and reaction energies by under 0.01 eV on average (under 1%), and by 0.17 eV at most.", "Energies are electronic ones, extrapolated to no smearing, with no zero-point, thermal or entropy terms and no spin–orbit coupling. They hold for this slab and coverage, and the slab's size wasn't varied for this case."], "doubts": ["Some of these results are doubtful; see the notes after them."], "reacting_bonds": {"site_and_mechanism": "SiH(SiH₃)₂ goes to a surface Si atom and H to the other", "bonds_to_form": ["Si145–Si11", "H154–Si10"], "bonds_to_break": ["Si145–H154"]}, "outcome": "No barrier was found along this path. DFT followed it downhill to the reacted state. It starts 0.77 eV below the reactants apart, with the gas's nearest atom 1.7 Å from one of the surface's. That took a rough scan of the bonds' lengths out of a shallow minimum, which rose by no more than 0.05 eV. The gas can also stay whole, as the adsorbed complex, and the barrier from that is unknown.", "values": [{"quantity": "barrier from the path's start to its end", "definition": "No saddle was found, in r²SCAN+rVV10. The other methods didn't test that.", "eV": {"r²SCAN+rVV10": 0.0}}, {"quantity": "adsorption energy", "definition": "The energy of the adsorbed complex less that of the reactants apart. It's negative where the gas binds, before it reacts. Only places near the reacting sites were searched.", "eV": {"r²SCAN+rVV10": -0.8, "HSE06-D3(BJ)": -1.04, "rev-vdW-DF2": -0.84, "RPBE": 0.18}, "agreement": "The slab's 3 methods with dispersion agree on the sign, and span 0.24 eV, or 30% of r²SCAN+rVV10's value. RPBE, without dispersion, has the opposite sign to r²SCAN+rVV10.", "zero_point_term_to_add_eV": {"r²SCAN+rVV10": 0.0}}, {"quantity": "reaction energy", "definition": "The energy of the path's end less that of the reactants apart. It's negative where the step releases energy. The product is the minimum in which this path ends, relaxed again from a start with unpaired spins, and may not be the lowest.", "eV": {"r²SCAN+rVV10": -2.48, "HSE06-D3(BJ)": -2.63, "rev-vdW-DF2": -2.09, "RPBE": -1.3}, "agreement": "The slab's 3 methods with dispersion agree on the sign, and span 0.54 eV, or 22% of r²SCAN+rVV10's value. RPBE, without dispersion, has the same sign as r²SCAN+rVV10.", "zero_point_term_to_add_eV": {"r²SCAN+rVV10": 0.04}}, {"quantity": "reaction energy to the lowest product found", "definition": "The same equation's energy, to the lowest product of a separate search over sites and conformers, which a learned potential proposed and DFT relaxed. No path to that product was calculated. This case's series take this value. Its route or site, before it relaxed: SiH(SiH₃)₂ goes to a surface Si atom and H to the other. In it Si10 is bonded to H154, Si26, Si22 and Si9; Si11 is bonded to Si145, Si27, Si23 and Si12; Si145 is bonded to H155, Si146, Si150 and Si11; H154 is bonded to Si10. It's the lower of the two in r²SCAN+rVV10, but in RPBE the product of the plain reaction energy lies lower.", "eV": {"r²SCAN+rVV10": -2.55, "HSE06-D3(BJ)": -2.71, "rev-vdW-DF2": -2.16, "RPBE": -1.13}, "agreement": "The slab's 3 methods with dispersion agree on the sign, and span 0.55 eV, or 22% of r²SCAN+rVV10's value. RPBE, without dispersion, has the same sign as r²SCAN+rVV10."}], "notes": ["HSE06-D3(BJ)'s exact exchange is on VASP's coarser grid (PRECFOCK = Fast). "], "states": {"about": "All of these are r²SCAN+rVV10's, unless a key names another method. An atom's number is its place in the cell, and a bonded neighbour is any atom within about 1.3 times the sum of the covalent radii, which at a saddle can be a mere contact. Energies count from the surface before the step, with any arriving gas far away. Stiff vibrations are the harmonic ones above 1300 cm⁻¹, of the atoms around the reacting bonds alone. An atom's moment is that within its Voronoi cell. A slab's gap and edges are those of the whole thin slab at its k-points, surface states and underside included, so they aren't the material's own. Those points omit Γ, so they can overstate even the slab's gap, and serve only to compare states. Where a molecule has no bound empty level, its LUMO is a state of its box. The dipole is the whole cell's, and is positive where its positive end is on top. Bader's charges are left out where their basins were doubtful, and on a slab with covalent bonds between like atoms, where their signs can mislead. Hirshfeld's are on another scale, and are usually several times smaller. ", "in_order": [{"state": "the surface before the step", "is": "a minimum", "bonded_neighbours_Å": {"Si10": "Si22 2.33, Si26 2.33, Si9 2.34", "Si11": "Si12 2.34, Si23 2.39, Si27 2.39"}, "hirshfeld_charges_e": {"Si10": 0.1, "Si11": -0.08}, "gap_eV": {"r²SCAN+rVV10": 0.58, "HSE06-D3(BJ)": 0.94}, "band_edges_from_the_vacuum_eV": {"r²SCAN+rVV10": {"highest_filled": -5.35, "lowest_empty": -4.77}, "HSE06-D3(BJ)": {"highest_filled": -5.5, "lowest_empty": -4.56}}, "dipole_e_Å": -0.33}, {"state": "the arriving gas", "is": "a molecule of Si₃H₈", "lengths_Å": {"Si145–H154": 1.49}, "stiff_vibrations_per_cm": [2190, 2198, 2204, 2209, 2217, 2219, 2221, 2222], "bonded_neighbours_Å": {"Si145": "H154 1.49, H155 1.49, Si150 2.33, Si146 2.33", "H154": "Si145 1.49"}, "hirshfeld_charges_e": {"Si145": 0.14, "H154": -0.07}, "homo_lumo_gap_eV": {"r²SCAN+rVV10": 6.36, "HSE06-D3(BJ)": 6.9}}, {"state": "the adsorbed complex", "is": "a minimum off the path, the lowest that was found with the gas whole, which may lie at another site", "energy_eV": -0.8, "lengths_Å": {"Si145–H154": 1.56, "H154–Si10": 1.78, "Si145–Si10": 3.34}, "stiff_vibrations_per_cm": [1868, 2196, 2198, 2201, 2212, 2216, 2225, 2226], "bonded_neighbours_Å": {"Si10": "H154 1.78, Si22 2.35, Si26 2.35, Si9 2.40", "Si145": "H155 1.49, H154 1.56, Si146 2.35, Si150 2.35", "H154": "Si145 1.56, Si10 1.78"}, "hirshfeld_charges_e": {"Si10": 0.1, "Si145": 0.2, "H154": -0.08}, "gap_eV": {"r²SCAN+rVV10": 0.59, "HSE06-D3(BJ)": 0.96}, "dipole_e_Å": 0.06}, {"state": "the path's start", "is": "a minimum", "energy_eV": -0.77, "lengths_Å": {"Si145–Si11": 3.98, "H154–Si10": 1.75, "Si145–H154": 1.57}}, {"state": "the path's end", "is": "a minimum", "energy_eV": -2.48, "lengths_Å": {"Si145–Si11": 2.33, "H154–Si10": 1.49, "Si145–H154": 3.93}, "stiff_vibrations_per_cm": [2122, 2162, 2168, 2171, 2208, 2211, 2225, 2227], "bonded_neighbours_Å": {"Si10": "H154 1.49, Si22 2.36, Si26 2.36, Si9 2.39", "Si11": "Si145 2.33, Si23 2.36, Si27 2.36, Si12 2.39", "Si145": "H155 1.49, Si11 2.33, Si146 2.33, Si150 2.33", "H154": "Si10 1.49"}, "hirshfeld_charges_e": {"Si10": 0.06, "Si11": 0.01, "Si145": 0.06, "H154": -0.07}, "moments_muB": {"cell": 0.0, "Si9": 0.64, "Si12": -0.63}, "gap_eV": {"r²SCAN+rVV10": 0.6, "HSE06-D3(BJ)": 0.93}, "dipole_e_Å": -0.06}]}, "structures": {"about": "Positions in Å of the reacting groups and the atoms that hold them, with the vacuum along +z. The slab is periodic in its plane, so two bonded atoms may be printed a cell apart. The minima and saddles are r²SCAN+rVV10's.", "the path's start": "Si9 0.60 7.69 15.31; Si10 2.93 7.69 14.69; Si11 8.34 7.68 15.24; Si12 10.57 7.68 14.52; Si22 3.73 5.68 13.78; Si23 7.80 5.87 13.79; Si26 3.71 9.70 13.75; Si27 7.79 9.50 13.80; Si145 4.83 8.09 17.07; Si146 3.95 9.42 18.80; H147 4.13 8.70 20.08; H148 4.68 10.71 18.84; H149 2.51 9.64 18.55; Si150 5.85 6.08 17.67; H151 6.20 5.27 16.48; H152 7.07 6.40 18.46; H153 4.89 5.34 18.53; H154 3.52 7.63 16.33; H155 5.57 8.88 16.05", "the path's end": "Si9 0.81 7.69 14.92; Si10 3.20 7.69 14.97; Si11 8.46 7.68 14.97; Si12 10.85 7.68 14.88; Si22 3.74 5.71 13.80; Si23 7.80 5.79 13.72; Si26 3.73 9.67 13.80; Si27 7.79 9.58 13.73; Si145 7.52 7.62 17.10; Si146 8.24 9.51 18.26; H147 9.72 9.50 18.38; H148 7.84 10.72 17.48; H149 7.63 9.60 19.61; Si150 8.10 5.58 18.07; H151 7.72 4.48 17.12; H152 9.56 5.51 18.29; H153 7.38 5.35 19.35; H154 3.66 7.69 16.38; H155 6.04 7.67 16.94"}, "notes_on_the_results": {"doubts": ["A further relaxation, which began with an unpaired electron on each lone dangling bond, lowered the path's end by 0.32 eV and the lowest product by 0.25 eV in r²SCAN+rVV10, and the values use that form. The way to it wasn't calculated, and any other state with two such bonds may be too high by about as much."]}, "run_times": ["relaxations with the learned potential PET-MAD and D3(BJ) (144 atoms): 48 s on 8 vCPUs (AMD EPYC).", "r²SCAN+rVV10 relaxation in VASP, with the learned potential PET-MAD choosing the steps, 15 runs (144 to 158 atoms): 600 to 6,051 s each on 32 vCPUs (AMD EPYC, Intel Xeon).", "r²SCAN+rVV10 single point in VASP, after a rough start in RPBE, 15 runs (144 to 155 atoms): 917 to 10,384 s each on 32 vCPUs (AMD EPYC, Intel Xeon).", "search for the step's paths with the learned potential PET-MAD and D3(BJ) (155 atoms): 5,274 s on 16 vCPUs (AMD EPYC).", "r²SCAN+rVV10 relaxation of a molecule in VASP, with the learned potential PET-MAD choosing the steps (11 atoms): 246 s on 8 vCPUs (Intel Xeon).", "r²SCAN+rVV10 single point of a molecule in VASP, after a rough start in RPBE (11 atoms): 153 s on 8 vCPUs (Intel Xeon).", "r²SCAN+rVV10 search for saddles and their ends in VASP, with the learned potential PET-MAD choosing the steps (155 atoms): 46,802 s on 32 vCPUs (AMD EPYC).", "rev-vdW-DF2 single point of a molecule in VASP, after a rough start in RPBE (11 atoms): 67 s on 8 vCPUs (AMD EPYC).", "RPBE single point of a molecule in VASP, after a rough start in RPBE (11 atoms): 53 s on 8 vCPUs (Intel Xeon).", "HSE06-D3(BJ) single point of a molecule in VASP, after a rough start in RPBE (11 atoms): 43 s on 8 vCPUs (AMD EPYC).", "rev-vdW-DF2 single point in VASP, after a rough start in RPBE, 2 runs (144 to 155 atoms): 555 to 630 s each on 16 vCPUs (AMD EPYC, Intel Xeon).", "RPBE single point in VASP, after a rough start in RPBE, 2 runs (144 to 155 atoms): 329 to 668 s each on 16 vCPUs (AMD EPYC).", "HSE06-D3(BJ) single point in VASP, after a rough start in RPBE, 4 runs (144 to 155 atoms): 1,402 to 2,997 s each on 32 vCPUs (AMD EPYC, Intel Xeon).", "rev-vdW-DF2 single point in VASP, after a rough start in RPBE, 2 runs (155 atoms): 491 to 635 s each on 32 vCPUs (AMD EPYC, Intel Xeon).", "RPBE single point in VASP, after a rough start in RPBE, 2 runs (155 atoms): 444 to 539 s each on 32 vCPUs (Intel Xeon).", "r²SCAN+rVV10 force constants by finite differences in VASP, 3 runs (144 to 155 atoms): 10,186 to 42,923 s each on 32 vCPUs (AMD EPYC).", "r²SCAN+rVV10 force constants by finite differences in VASP (11 atoms): 2,458 s on 8 vCPUs (AMD EPYC).", "search for the lowest product with the learned potential PET-MAD and D3(BJ) (155 atoms): 482 s on 16 vCPUs (AMD EPYC)."]}